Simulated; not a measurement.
{"formula": "Ta2Mo3", "space_group": "P4/mmm", "property": "orbital make-up of the electronic states", "method": {"name": "r²SCAN, with Löwdin's projections of the states", "program": "our DFT code", "known_error": "In our tests on 61 crystals, our DFT code and VASP agreed within 0.05 eV on a centre and 1 point on a share nine times in ten, but another choice of orbitals often changes a share by 10 to 60% of itself, and typically moves a centre by 0.1 eV, or by 0.3 for an early metal's d and 0.7 for a metal's p."}, "notes": ["Our DFT code projects the states on free atoms' orbitals, made orthogonal by Löwdin's method, and our own script averages over energy, so counts and shares are approximate.", "A shell's centre is the mean energy of the middle 80% of its filled states, over all its element's atoms, and its marks are the means around their 10% and 90% points. Its count includes its share of the bonds, so a formally empty shell has one too.", "Energies are from the Fermi level, and states are counted down to −17 eV. A shell may have gaps between its marks, so its centre is a mean and needn't be a level. Weight in a distant band can pull a mark far out, and the centre too.", "Densities of states are of both spins, and are converged to about 5%, except beside narrow peaks and in dips. Those at the Fermi level are averaged over about 0.1 eV, so beside a steep edge they take in its tail.", "The rest of the states lies in shells that aren't named, such as most elements' outer s, or in no orbital, as between the atoms. Most metals' empty p shells aren't projected on, so their neighbours' counts and shares take in part of that weight.", "These states are calculated without spin–orbit coupling, which would split Ta 5d."], "caution": "The crystal's structure or ground state is in some doubt; see the notes after the results.", "structure": {"cell": {"a": 3.202, "c": 16.038}, "sites": [["Ta", "2g", 0, 0, 0.1986], ["Ta", "2g", 0, 0, 0.3993], ["Mo", "1a", 0, 0, 0], ["Mo", "1d", 0.5, 0.5, 0.5], ["Mo", "2h", 0.5, 0.5, 0.0963], ["Mo", "2h", 0.5, 0.5, 0.2981]], "relaxed_in": "r²SCAN", "starting_structure": "a calculated one from the Alexandria database"}, "values": {"filled_shells": {"Ta 5d": {"electrons_per_atom": 3.9, "centre_eV": -2.16, "lower_mark_eV": -4.1, "upper_mark_eV": -0.6}, "Mo 4d": {"electrons_per_atom": 5.3, "centre_eV": -2.25, "lower_mark_eV": -4.2, "upper_mark_eV": -0.6}}, "states_at_the_fermi_level_per_eV_per_atom": 0.47, "mean_states_per_eV_per_atom_in_ranges_from_the_fermi_level": {"−1.5 to 0 eV": 1.18, "−0.3 to 0 eV": 0.62, "0 to 0.3 eV": 0.49, "0 to 1.5 eV": 0.48}, "shares_at_the_fermi_level_percent": {"Mo 4d": 55, "Ta 5d": 25, "the rest": 20}, "states_at_the_fermi_level_per_eV_per_atom_of_its_element": {"Ta 5d": 0.3, "Mo 4d": 0.43}}, "ground_state": {"method": "r²SCAN", "program": "our DFT code", "energy_above_hull_meV_per_atom": 21, "magnetic_order": "none"}, "notes_on_the_results": {"notes": ["Within 1.5 eV of the Fermi level the density of states, per eV and atom and averaged over about 0.1 eV, is highest (1.65) at −1.00 eV. It stays above half of that from −2.83 to −0.33 eV, which reaches beyond those 1.5 eV. Within 1.5 eV of the Fermi level it is lowest (0.37) at +0.95 eV.", "The remaining notes are on the crystal's structure and ground state.", "The crystal lies 21 meV per atom above another structure of this formula, one from Alexandria in space group I4/mmm."]}, "run_times": {"this_property": ["Our DFT code, r²SCAN single point with density of states (10 atoms, 363 k-points, 1,600-point k-mesh for the density of states): 16 s on 16 vCPUs (AMD EPYC)."]}}